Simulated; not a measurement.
{"formula": "BaAu4Sn", "space_group": "Cmcm", "property": "Mössbauer parameters", "of": {"nucleus": "197Au"}, "method": {"name": "r²SCAN", "program": "dft", "known_error": "Those of linear gold(I) were 11 to 38% too small, and those of square-planar gold(III) up to 1.9 mm/s off, most of all where the measured one is near zero."}, "notes": ["Spin–orbit coupling is left out, which can move the gradients at and beside Au and Sn. In our tests it moved some heavy elements' by next to nothing, and Bi's in Bi₂Se₃ by over half.", "Where the asymmetry is near 1, the signs and Vzz's axis say little.", "The line was fitted to shifts from −1.47 to +2.45 mm/s, so one outside that range may be further off."], "structure": {"cell": {"a": 5.354, "b": 16.01, "c": 7.125}, "sites": [["Ba", "4c", 0, 0.3961, 0.25], ["Au", "4a", 0, 0, 0], ["Au", "4c", 0, 0.6131, 0.25], ["Au", "8f", 0, 0.2281, 0.5574], ["Sn", "4c", 0, 0.1281, 0.25]], "relaxed_in": "r²SCAN", "starting_structure": "a calculated one from the Alexandria database"}, "values": {"sites": {"Au1": {"isomer_shift_mm_per_s": null, "quadrupole_splitting_mm_per_s": -2.26, "Vzz_1e21_V_per_m2": -21.3, "asymmetry": 0.03, "Vzz_axis": "towards a neighbouring Sn"}, "Au2": {"isomer_shift_mm_per_s": null, "quadrupole_splitting_mm_per_s": 2.24, "Vzz_1e21_V_per_m2": 20.3, "asymmetry": 0.51, "Vzz_axis": "along c"}, "Au3": {"isomer_shift_mm_per_s": null, "quadrupole_splitting_mm_per_s": 1.72, "Vzz_1e21_V_per_m2": 14.5, "asymmetry": 0.87, "Vzz_axis": "at 75° to its shortest bond (to Sn)"}}}, "ground_state": {"method": "r²SCAN", "program": "dft", "energy_above_hull_meV_per_atom": 88, "magnetic_order": "none"}, "notes_on_the_results": {"notes": ["The parameters are for atoms at rest. Velocities are for the γ ray of 77.3 keV. The splitting has the sign of eQVzz, for the ground level's tabulated quadrupole moment Q of +547 mb (Stone, IAEA, INDC(NDS)-0833, 2021). A site's number counts its element's sites in the structure's order.", "At Au1 the isomer shift comes out as +5.61 mm/s.", "At Au2 the isomer shift comes out as +4.87 mm/s.", "At Au3 the isomer shift comes out as +3.95 mm/s.", "By Löwdin's projections in the DFT code, Au1's d orbitals hold 9.75 electrons, and dxy + dx²−y² − (dxz + dyz)/2 − dz² is +0.09, with z along the axis of Vzz; Au2's d orbitals hold 9.72 electrons, and dxy + dx²−y² − (dxz + dyz)/2 − dz² is −0.05, with z along the axis of Vzz; Au3's d orbitals hold 9.74 electrons, and dxy + dx²−y² − (dxz + dyz)/2 − dz² is −0.03, with z along the axis of Vzz. These counts move charge from anions to cations, so they compare only between sites with like neighbours, and to about 0.03 electron. A positive imbalance makes Vzz more positive, but uneven p orbitals, which aren't counted, often outweigh it.", "The isomer shift is against a source in Pt, from the density at the nucleus by a straight line that is fitted to the measured shifts of 12 sites. It misses those by nearly a fifth of their range, so the shift isn't given as a value."]}, "run_times": {"this_property": ["r²SCAN single point with electric field gradients (12 atoms, 576 k-points): 2.3 min on 4 vCPUs (Intel Xeon).", "r²SCAN single point with electric field gradients on a coarser k-mesh as a check (12 atoms, 270 k-points): 58 s on 4 vCPUs (Intel Xeon).", "r²SCAN single point (12 atoms, 270 k-points): 1.8 min on 4 vCPUs (Intel Xeon).", "Together these used 20 vCPU-minutes."]}}